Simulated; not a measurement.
{"formula": "Gd4CoI5", "space_group": "P-1", "property": "electric field gradients and quadrupole couplings", "method": {"name": "r²SCAN+rVV10", "program": "dft", "known_error": "In our tests on 74 crystals, none a known magnet or with a U, 83 quadrupole couplings lay typically 10% from the measured ones, but small ones can be far off, and in four salts with nearly degenerate d orbitals Fe's Mössbauer splittings were mostly 1.6 to 3 times too large."}, "notes": ["The gradients are for atoms at rest. Vzz is the tensor's principal value of largest size. A coupling is the size of eQVzz/h, for the isotope's tabulated quadrupole moment Q (Stone, IAEA, INDC(NDS)-0833, 2021). A site's number counts its element's sites in the structure's order.", "Spin–orbit coupling is left out, which can move the gradients at and beside Gd and I. In our tests it moved some heavy elements' by next to nothing, and Bi's in Bi₂Se₃ by over half.", "The gradient at Gd1 and Gd2 is less sure than the known error says: in our tests on three metals, Gd's was 0.4 to 1.6 times the measured one.", "The gradients are those of the magnetic state, whose order, uneven filling of the orbitals or slight distortion can give a site a gradient or an asymmetry that the structure's symmetry forbids. Where it makes a site's atoms differ, the largest is given. An NQR line leaves out the hyperfine field of that order, which would split it.", "The remaining notes are on the crystal's structure and ground state.", "Without a U, r²SCAN+rVV10 can turn an insulating oxide or halide with moments into a metal.", "r²SCAN+rVV10 can give a metal moments that are too large, or that the real one lacks, and can choose the wrong order."], "caution": "Some of these results are doubtful; see the notes after them.", "values": {"sites": {"Gd1": {"Vzz_1e21_V_per_m2": 3.38, "asymmetry": 0.7, "isotope": "155Gd", "quadrupole_coupling_size_MHz": 104, "highest_NQR_line_MHz": 56.0}, "Gd2": {"Vzz_1e21_V_per_m2": 12.6, "asymmetry": 0.66, "isotope": "155Gd", "quadrupole_coupling_size_MHz": 387, "highest_NQR_line_MHz": 207}, "Co": {"Vzz_1e21_V_per_m2": -13.0, "asymmetry": 0.52, "isotope": "59Co", "quadrupole_coupling_size_MHz": 132, "highest_NQR_line_MHz": 27.4}, "I1": {"Vzz_1e21_V_per_m2": -18.5, "asymmetry": 0.25, "Vzz_axis": "at 88° to its shortest bond (to Gd)", "isotope": "127I", "quadrupole_coupling_size_MHz": 307, "highest_NQR_line_MHz": 91.1}, "I2": {"Vzz_1e21_V_per_m2": 7.01, "asymmetry": 0.81, "Vzz_axis": "at 45° to its shortest bond (to Gd)", "isotope": "127I", "quadrupole_coupling_size_MHz": 117, "highest_NQR_line_MHz": 31.8}, "I3": {"Vzz_1e21_V_per_m2": 8.82, "asymmetry": 0.29, "Vzz_axis": "at 57° to its shortest bond (to Gd)", "isotope": "127I", "quadrupole_coupling_size_MHz": 147, "highest_NQR_line_MHz": 43.3}}}, "structure": {"cell": {"a": 4.168, "b": 8.815, "c": 9.656, "alpha": 102.87, "beta": 102.29, "gamma": 91.18}, "sites": [["Gd", "2i", 0.1374, 0.0715, 0.2761], ["Gd", "2i", 0.4735, 0.2103, 0.0004], ["Co", "1a", 0, 0, 0], ["I", "1c", 0, 0.5, 0], ["I", "2i", 0.3209, 0.655, 0.6592], ["I", "2i", 0.3361, 0.1727, 0.6516]], "relaxed_in": "r²SCAN+rVV10", "starting_structure": "a guess, made by putting other elements into another crystal's structure, and relaxing or resizing it with learned potentials"}, "ground_state": {"method": "r²SCAN+rVV10", "program": "dft", "energy_above_hull_meV_per_atom": 0, "magnetic_order": "antiferromagnetic"}, "notes_on_the_results": {"notes": ["By Löwdin's projections, I1's p orbital along the axis of Vzz holds 1.88 electrons, and the two across it 1.74 each on average; I2's p orbital along the axis of Vzz holds 1.73 electrons, and the two across it 1.77 each on average; I3's p orbital along the axis of Vzz holds 1.71 electrons, and the two across it 1.78 each on average. These counts move charge from anions to cations, so they compare only between sites with like neighbours, and to about 0.03 electron. In our tests an imbalance of under 0.2 electron followed the gradient poorly.", "At Gd1, Gd2 and Co, a coarser mesh of k-points may change the gradient by up to a quarter, or by 0.04 × 10²¹ V/m² where it is small.", "Where the asymmetry is near 1, Vzz's sign and axis say little.", "The remaining notes are on the crystal's structure and ground state.", "The crystal's relaxation began in space group C2/m with 10 atoms in the primitive cell, and didn't keep that symmetry.", "Against the structure on which the magnetic orders were first compared, the lowest one's relaxation strains the crystal by up to 1.2% and shifts atoms by up to 0.12 Å."]}, "run_times": {"this_property": ["r²SCAN+rVV10 single point with electric field gradients (20 atoms, 320 k-points, spin-polarised): 9.7 min on 32 vCPUs (Intel Xeon).", "r²SCAN+rVV10 single point with electric field gradients (20 atoms, 144 k-points, spin-polarised): 3.9 min on 16 vCPUs (AMD EPYC).", "r²SCAN+rVV10 single point (20 atoms, 144 k-points, spin-polarised): 4.5 min on 16 vCPUs (AMD EPYC).", "Together these used 7.4 vCPU-hours."]}}